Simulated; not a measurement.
{"film": "amorphous Si₂N₂O", "guest": "Cu", "method": "Plane-wave PAW DFT in our DFT code, at Γ, in fixed periodic cells with one added atom of the guest. Many starts were proposed by a learned potential, and r²SCAN found every structure here, with a cutoff of 330 eV, coarse grids and a held total spin. Energies are single points at those structures, with a free spin and the program's search for lower electronic states, in r²SCAN, r²SCAN+rVV10 and PBEsol at 570 eV, and in HSE06 and DD-PBE0 at 510 eV. (The cutoffs are smooth, and the program's warnings quote their upper ends, 10% higher.) Another method may prefer another site, spin or path than r²SCAN's. DD-PBE0 is PBE0 with 1/ε∞ of exact exchange, here 0.3. A full shell with a wide gap was tested for a magnetic state only in r²SCAN. There is no spin–orbit coupling, and no thermal or zero-point term. A cell's highest filled and lowest empty Kohn–Sham levels are given where they lie at the guest, shifted for its images, which can put them outside the gap.", "cells": "The film is modelled by 6 periodic cells, with no surface, which were chosen from 32 for a low energy, a wide gap and few dangling bonds. First the learned potential PET-MAD-S 1.6 quenched 1 from the melt at a median rate of about 60 K/ps, with springs to keep hot anions from pairing; learned NEP potentials quenched 5 from the melt at a median rate of about 4 K/ps and a chosen density, with springs against gas molecules, and the learned PET-MAD-S 1.6 annealed those. r²SCAN, in an earlier build of our DFT code, then aged each by keeping whichever of over 100 local disturbances lowered it, and r²SCAN+rVV10 relaxed it to zero stress. This record uses 3 of them.", "check_against_measurements": "We found no measured energy of solution or charge level to check these against. Ten ions' bonds in silica, two silicate glasses and As₂Se₃ were a mean of 3.7% from those in X-ray absorption, and mostly too long, which missed our mark of 3%. The measured ions have compensating charges nearby, which these lack, and six are in a glass of another composition.", "known_errors": "Cells scatter by a median 0.14 eV, and in 10 trials another seed's first search moved the stablest energy by a mean of 0.15 eV (each about 6% of a typical one), and at worst by 0.65 eV. In cells four times as large, 9 energies at charge +1 moved by a mean of 0.02 eV (about 1%), 16 at +2 by 0.10 eV (2%), and 10 at higher charges by 0.25 eV (5%), and at worst by 0.53 eV. About a tenth of charged sites have a potential that is centred away from the guest, and can be further off. VASP's r²SCAN, at the same structures, differed from 21 energies of solution by a mean of 0.04 eV (1.5%). A search twice as hard found a site over 0.1 eV lower for 16 of 81 charges, and ended that much higher for 3. Real films have rarer and deeper sites, and other defects, than a few small cells do, and their density may differ.", "film_alone": {"atoms_in_a_cell": {"N": 44, "O": 22, "Si": 44}, "density_g_per_cm3": 2.84, "r²SCAN_permittivity_at_Γ_as_a_median_of_three_cells": {"static": 6.3, "optical": 3.3}, "gap_at_Γ_eV": {"r²SCAN": 3.74, "r²SCAN+rVV10": 3.68, "PBEsol": 3.19, "HSE06": 4.68, "DD-PBE0": 5.89}, "flaws_summed_over_these_cells": {"O with 3 bonds": 1, "Si with 5 bonds": 1, "N with 4 bonds": 1, "N with 2 bonds": 1}}, "definitions": "An energy of solution is that of moving one atom from its own crystal (fcc Cu, relaxed in each semilocal method on a dense mesh), or from the vacuum, to the lowest site found in a cell. Any electrons go to or from the middle of that method's gap. A real contact sets another Fermi level, and each eV higher adds the charge × 1 eV, so a negative energy needn't mean that the metal dissolves. A charge is the whole cell's, and needn't be the guest's oxidation state. Its images are corrected by Kumagai and Oba's scheme. Charges from −1 to +2 were tried. A learned potential relaxed over 100 starts in a cell, in its voids and its bonds, and at each charge r²SCAN relaxed the lowest few and some others. In cell 1 r²SCAN also started from low sites found there for Sr. The guest replaces no atom, so a slow reaction with the film could end lower. A charge has values only if r²SCAN leaves no loose electron, hole or spin in the film in at least half of the cells, though the film's own bonds may take up or give a pair of electrons. A level under 0 or over the gap lies in a band. Two of the film's atoms count as bonded up to 0.33 Å over their covalent radii's sum, unless both are Si, Ge, B or P and they share two or more N, O or C neighbours. A bond is listed as broken or made only if their distance also changes by over 0.5 Å, and a metal's contacts with metals, Si or Ge aren't listed.", "stablest_charge_at_mid-gap": {"r²SCAN": "+1", "r²SCAN+rVV10": "+1", "PBEsol": "+1", "HSE06": "+1", "DD-PBE0": "+1"}, "its_mean_energy_of_solution_eV": {"from_its_crystal": {"r²SCAN": 1.63, "r²SCAN+rVV10": 1.53, "PBEsol": 1.5}, "from_the_free_atom": {"r²SCAN": -2.27, "r²SCAN+rVV10": -2.61, "PBEsol": -2.58, "HSE06": -1.85, "DD-PBE0": -1.9}}, "references'_moments_μB": {"the_free_atom": 1.0}, "mean_charge_levels_over_the_valence_edge_eV": {"r²SCAN": {"+2/+1": -0.64, "+1/−1": 1.96}, "r²SCAN+rVV10": {"+2/+1": -0.61, "+1/−1": 1.95}, "PBEsol": {"+2/+1": -0.82, "+1/−1": 1.76}, "HSE06": {"+2/+1": -0.12, "+1/−1": 2.72}, "DD-PBE0": {"+2/+1": 0.52, "+1/−1": 3.4}}, "methods_agree_on": {"the_stablest_charge": true, "the_sign_from_its_crystal": true, "the_sign_from_the_free_atom": true}, "by_charge": {"−1": {"mean_from_its_crystal_eV": {"r²SCAN": 1.81, "r²SCAN+rVV10": 1.76, "PBEsol": 1.84}, "mean_from_the_free_atom_eV": {"r²SCAN": -2.09, "r²SCAN+rVV10": -2.38, "PBEsol": -2.23, "HSE06": -1.08, "DD-PBE0": -0.98}, "r²SCAN_lowest_sites": {"cell 1": {"from_its_crystal_eV": 2.55, "charge_correction_in_that_eV": 0.24, "film's_bonds_changed": {"broken": {"Si–N": 1}}, "neighbours_Å": "N 1.97, Si 2.17, Si 2.48", "guest's_Bader_charge_e": -0.05, "cell's_moment_μB": 0, "highest_filled_level": {"over_the_film's_valence_edge_eV": 1.57, "share_on_the_guest": 0.3}, "lowest_empty_level": {"over_the_film's_valence_edge_eV": 4.1, "share_on_the_guest": 0.32}, "atoms_within_3.6_Å_of_the_guest_xyz": "N -1.64 0.27 1.07; Si -0.80 1.68 -1.11; Si 1.90 0.29 -1.57; N 2.31 1.34 0.05; O -1.31 0.88 -2.45; Si -1.24 -0.07 2.67; N 1.73 -1.55 1.94; O 0.23 0.63 3.00; N 0.45 2.83 -1.13; O 2.46 -1.29 -1.41; Si -2.74 1.50 0.89; N -2.14 2.58 -0.37; N -0.92 -1.74 2.76; Si -0.53 -0.26 -3.38; N 1.16 -0.03 -3.31; Si 1.84 2.99 -0.11; Si 1.56 -0.29 3.17"}, "cell 2": {"from_its_crystal_eV": 1.71, "charge_correction_in_that_eV": 0.13, "film's_bonds_changed": {"broken": {"Si–N": 2, "Si–O": 2}, "made": {"Si–N": 1, "Si–Si": 1}}, "neighbours_Å": "O 1.78, N 1.91", "cell's_moment_μB": 0, "highest_filled_level": {"over_the_film's_valence_edge_eV": 0.75, "share_on_the_guest": 0.52}, "atoms_within_3.6_Å_of_the_guest_xyz": "O 1.70 0.19 0.49; N -1.86 0.28 -0.33; Si -1.54 1.93 0.15; N -0.07 2.77 0.64; Si -2.59 -0.58 1.15; O -0.91 0.25 -2.89; Si 3.02 0.25 -0.36; Si -2.29 -0.04 -2.07; N -1.62 -1.10 2.56; N -2.38 -2.19 0.56; O 1.87 -1.73 2.19; N 2.73 0.09 -2.08; N -1.63 2.89 -1.26; O 2.10 -2.43 -1.50; N -2.58 2.03 1.44"}, "cell 3": {"from_its_crystal_eV": 1.17, "charge_correction_in_that_eV": 0.31, "film's_bonds_changed": {"broken": {"Si–N": 4, "Si–O": 1}, "made": {"Si–N": 2, "Si–O": 1, "Si–Si": 1}}, "neighbours_Å": "N 1.90, N 1.94, N 1.94, Si 2.23", "cell's_moment_μB": 0, "highest_filled_level": {"over_the_film's_valence_edge_eV": 0.77, "share_on_the_guest": 0.53}, "lowest_empty_level": {"over_the_film's_valence_edge_eV": 3.35, "share_on_the_guest": 0.23}, "atoms_within_3.6_Å_of_the_guest_xyz": "N 1.00 -1.60 -0.20; N -1.62 0.58 -0.90; N 0.73 1.48 1.02; Si 0.28 -0.27 -2.20; Si -1.12 1.48 -2.21; Si -2.63 1.17 0.24; Si 2.56 -1.47 0.46; Si 2.35 1.33 1.37; N 3.03 0.21 0.15; Si 0.48 -2.74 -1.31; N -0.47 -1.82 -2.43; Si -0.20 2.75 1.53; N 1.91 0.07 -2.60; N -3.02 -0.08 1.37; O -0.17 2.77 -1.85; N -1.89 2.53 1.13; Si 3.04 0.82 -1.53"}}}, "0": {"mean_from_its_crystal_eV": {"r²SCAN": 2.04, "r²SCAN+rVV10": 1.95, "PBEsol": 2.01}, "mean_from_the_free_atom_eV": {"r²SCAN": -1.85, "r²SCAN+rVV10": -2.18, "PBEsol": -2.06, "HSE06": -1.11, "DD-PBE0": -1.08}, "r²SCAN_lowest_sites": {"cell 1": {"from_its_crystal_eV": 2.57, "film's_bonds_changed": "none", "neighbours_Å": "N 2.20, N 2.24, Si 2.30, O 2.41, N 2.42, Si 2.50", "guest's_Bader_charge_e": 0.39, "cell's_moment_μB": 1.0, "guest's_Hirshfeld_moment_μB": 0.24, "highest_filled_level": {"over_the_film's_valence_edge_eV": 2.21, "share_on_the_guest": 0.3}, "lowest_empty_level": {"over_the_film's_valence_edge_eV": 3.26, "share_on_the_guest": 0.27}, "atoms_within_3.6_Å_of_the_guest_xyz": "N -1.79 1.14 0.58; N 1.94 1.03 -0.45; Si 0.96 0.41 -2.05; O -0.20 -0.33 2.38; N -1.47 -1.51 -1.18; Si -2.39 -0.05 -0.73; Si 1.30 0.26 2.57; N 2.30 -0.72 1.61; Si 1.32 2.62 -0.80; N 0.55 2.09 -2.24; Si 3.18 0.21 0.40; Si -1.37 2.87 0.60; Si -0.51 -1.86 -2.66; N -0.16 -0.33 -3.27; N 0.32 3.25 0.57; O 1.39 1.87 2.45; Si -3.09 0.52 1.57; Si -1.72 -3.07 -0.43; O -0.41 -3.50 0.43; N -3.48 -0.73 0.47"}, "cell 2": {"from_its_crystal_eV": 1.7, "film's_bonds_changed": {"broken": {"Si–O": 1}}, "neighbours_Å": "O 1.85, N 1.92", "guest's_Bader_charge_e": 0.69, "cell's_moment_μB": 1.0, "atoms_within_3.6_Å_of_the_guest_xyz": "O 0.87 -1.29 -1.01; N -1.08 1.43 0.70; O -0.13 2.02 -1.88; Si -2.68 0.72 0.25; N 2.67 0.47 -0.85; Si -1.24 2.50 -0.78; O 2.11 1.35 1.59; N -2.93 -0.90 -0.15; Si 2.78 -1.32 -0.95; Si -0.88 2.02 2.36; Si 0.81 -2.46 -2.15; N -2.75 1.73 -1.12; Si 3.21 1.47 0.41; O -2.10 -0.80 -2.76"}, "cell 3": {"from_its_crystal_eV": 1.87, "film's_bonds_changed": {"broken": {"Si–O": 1}, "made": {"Si–O": 1}}, "neighbours_Å": "N 1.92, N 2.12, Si 2.37, Si 2.75, Si 3.01", "guest's_Bader_charge_e": 0.45, "cell's_moment_μB": 1.0, "guest's_Hirshfeld_moment_μB": 0.39, "highest_filled_level": {"over_the_film's_valence_edge_eV": 0.31, "share_on_the_guest": 0.37}, "lowest_empty_level": {"over_the_film's_valence_edge_eV": 1.43, "share_on_the_guest": 0.41}, "atoms_within_3.6_Å_of_the_guest_xyz": "N -1.91 -0.19 -0.09; N 0.28 1.15 1.76; Si 0.25 -1.71 -1.62; N 1.20 2.36 -0.63; Si -2.08 -0.25 -1.75; Si -0.44 2.36 -1.36; N 0.81 -2.69 -0.33; O -0.69 -2.00 1.92; N -1.26 1.17 -2.32; Si 1.12 2.53 1.13; Si 0.74 -2.56 1.40; O -1.41 2.68 -0.08; Si 0.90 0.01 2.93; N -1.39 -1.74 -2.30; Si -3.04 0.15 1.06; N 1.71 -1.45 2.39; Si -1.15 1.54 2.92"}}}, "+1": {"mean_from_its_crystal_eV": {"r²SCAN": 1.63, "r²SCAN+rVV10": 1.53, "PBEsol": 1.5}, "mean_from_the_free_atom_eV": {"r²SCAN": -2.27, "r²SCAN+rVV10": -2.61, "PBEsol": -2.58, "HSE06": -1.85, "DD-PBE0": -1.9}, "r²SCAN_lowest_sites": {"cell 1": {"from_its_crystal_eV": 1.9, "charge_correction_in_that_eV": 0.27, "film's_bonds_changed": "none", "neighbours_Å": "N 1.98, N 2.00, Si 2.41", "guest's_Bader_charge_e": 0.59, "cell's_moment_μB": 0, "lowest_empty_level": {"over_the_film's_valence_edge_eV": 3.3, "share_on_the_guest": 0.2}, "atoms_within_3.6_Å_of_the_guest_xyz": "N 1.53 1.21 -0.36; N -1.47 -1.04 -0.87; Si 0.91 0.85 -2.07; O -0.45 0.07 2.57; Si -2.61 0.36 -0.49; N 2.04 -0.38 1.77; N -2.13 1.54 0.79; Si -0.64 -1.49 -2.46; Si 2.91 0.52 0.54; Si 1.06 0.61 2.76; N -0.29 0.04 -3.07; Si 1.03 2.97 -0.62; N 0.84 -2.27 -2.13; O -0.58 -3.11 0.65; Si -1.88 -2.64 -0.19; N 0.34 2.47 -2.11; O 2.26 0.11 -2.63"}, "cell 2": {"from_its_crystal_eV": 1.23, "charge_correction_in_that_eV": 0.27, "film's_bonds_changed": "none", "neighbours_Å": "O 1.86, N 1.92", "guest's_Bader_charge_e": 0.7, "cell's_moment_μB": 0, "highest_filled_level": {"over_the_film's_valence_edge_eV": -0.06, "share_on_the_guest": 0.79}, "atoms_within_3.6_Å_of_the_guest_xyz": "O 0.87 -1.28 -1.02; N -1.06 1.44 0.69; Si -2.65 0.72 0.22; O -0.11 2.05 -1.92; N 2.63 0.57 -0.85; Si -1.21 2.52 -0.79; O 2.12 1.29 1.66; N -2.90 -0.90 -0.18; Si 2.77 -1.26 -0.97; Si -0.87 2.06 2.34; Si 0.83 -2.43 -2.20; N -2.72 1.75 -1.13; Si 3.21 1.46 0.49; O -2.11 -0.80 -2.80; O 0.66 -2.84 2.10"}, "cell 3": {"from_its_crystal_eV": 1.75, "charge_correction_in_that_eV": 0.28, "film's_bonds_changed": "none", "neighbours_Å": "N 1.81, N 1.88, O 2.57, Si 2.90", "guest's_Bader_charge_e": 0.57, "cell's_moment_μB": 0, "highest_filled_level": {"over_the_film's_valence_edge_eV": -0.68, "share_on_the_guest": 0.48}, "atoms_within_3.6_Å_of_the_guest_xyz": "N -1.61 -0.48 -0.69; N 0.72 1.12 1.32; O -0.34 -2.15 1.36; Si -2.70 -0.02 0.48; Si 1.30 -0.09 2.43; O -1.01 2.54 -0.64; Si -0.80 1.39 2.39; Si -1.64 -0.46 -2.34; Si -0.01 2.20 -1.89; Si 1.54 2.43 0.58; Si 1.11 -2.63 0.86; N 1.61 2.23 -1.17; N -2.29 1.35 1.52; N -0.79 0.99 -2.86; N 2.08 -1.55 1.84; N -0.22 0.01 3.20; N 1.15 -2.87 -0.87; O -2.83 -1.29 1.55"}}}, "+2": {"mean_from_its_crystal_eV": {"r²SCAN": 4.14, "r²SCAN+rVV10": 3.97, "PBEsol": 3.91}, "mean_from_the_free_atom_eV": {"r²SCAN": 0.24, "r²SCAN+rVV10": -0.16, "PBEsol": -0.16, "HSE06": 0.61, "DD-PBE0": 0.53}, "r²SCAN_lowest_sites": {"cell 1": {"from_its_crystal_eV": 4.33, "charge_correction_in_that_eV": 1.04, "film's_bonds_changed": "none", "neighbours_Å": "N 2.03, N 2.05, N 2.08, N 2.22", "guest's_Bader_charge_e": 0.92, "cell's_moment_μB": 1.0, "guest's_Hirshfeld_moment_μB": 0.48, "lowest_empty_level": {"over_the_film's_valence_edge_eV": -0.36, "share_on_the_guest": 0.47}, "atoms_within_3.6_Å_of_the_guest_xyz": "N -0.96 1.51 0.96; N -1.97 -0.57 -0.16; N 1.82 0.96 -0.33; N 0.32 -2.19 0.12; Si -1.46 -2.29 -0.01; Si -2.40 0.50 1.19; Si 2.53 0.39 1.23; Si -2.18 0.05 -1.85; N 2.30 -1.28 1.22; O 0.94 0.25 -2.81; N -1.72 1.74 -1.68; Si 0.31 2.39 1.74; Si 2.28 0.36 -1.88; Si 2.17 -2.09 -0.31; Si 1.02 -2.22 1.84; N 1.57 1.37 2.33; Si -2.04 2.45 -0.14; N -1.26 -1.14 -2.71; Si 1.72 2.68 -0.72; N 0.04 -1.49 2.97; N 2.73 -1.22 -1.62; O 0.93 3.30 0.54; O -2.52 -0.34 2.53"}, "cell 2": {"from_its_crystal_eV": 3.91, "charge_correction_in_that_eV": 1.1, "film's_bonds_changed": {"broken": {"Si–O": 2}, "made": {"Si–N": 1}}, "neighbours_Å": "O 1.90, N 1.99, N 2.06, O 2.29", "guest's_Bader_charge_e": 1.15, "cell's_moment_μB": 1.0, "guest's_Hirshfeld_moment_μB": 0.63, "lowest_empty_level": {"over_the_film's_valence_edge_eV": -0.79, "share_on_the_guest": 0.62}, "atoms_within_3.6_Å_of_the_guest_xyz": "O -0.49 -1.33 -1.26; N 1.84 -0.07 -0.77; N -1.65 1.05 0.65; O 1.39 1.04 1.49; O -0.73 1.69 -1.88; Si 2.60 1.10 0.37; Si -1.88 2.18 -0.80; Si 2.44 -1.73 -0.78; Si 1.97 -0.15 -2.53; Si -1.50 1.70 2.31; Si -3.27 0.38 0.21; Si 0.02 -2.56 -2.14; N -0.32 1.06 3.38"}, "cell 3": {"from_its_crystal_eV": 4.17, "charge_correction_in_that_eV": 0.97, "film's_bonds_changed": {"broken": {"Si–N": 2}, "made": {"Si–N": 2}}, "neighbours_Å": "N 1.90, N 2.04, N 2.40", "guest's_Bader_charge_e": 0.92, "cell's_moment_μB": 1.0, "guest's_Hirshfeld_moment_μB": 0.47, "highest_filled_level": {"over_the_film's_valence_edge_eV": -1.94, "share_on_the_guest": 0.16}, "lowest_empty_level": {"over_the_film's_valence_edge_eV": -1.31, "share_on_the_guest": 0.46}, "atoms_within_3.6_Å_of_the_guest_xyz": "N 0.79 1.63 -0.58; N -0.89 0.50 1.77; N 0.89 -1.22 -1.86; N -2.78 0.04 -0.41; Si -2.57 0.42 1.29; Si 2.46 1.55 -0.25; N 0.47 -1.95 2.21; Si -0.13 2.98 -0.08; Si -0.18 -0.58 3.01; O 2.59 1.01 1.32; Si 2.58 -1.22 -1.19; Si -2.36 1.28 -1.58; N -1.07 0.92 -2.80; Si 0.26 -0.16 -3.21; N 2.71 -1.73 0.51; N -1.77 2.69 -0.60; Si -0.26 1.92 2.77; N 3.04 0.44 -1.51; Si 1.51 -2.87 1.17; N 0.19 3.14 1.63"}}}}, "doubts": ["Some of these results are doubtful; see the notes after them."], "notes_on_the_results": {"doubts": ["At charge −1 in cell 2, the guest binds to or undoes a flaw of the cell's own (O with 3 bonds, Si with 5 bonds), which may hold some of the charge, and may be rarer in a real film.", "At charge −1 in cell 3, the guest binds to or undoes a flaw of the cell's own (N with 2 bonds), which may hold some of the charge, and may be rarer in a real film.", "At charge 0 in cell 2, in r²SCAN, r²SCAN+rVV10, PBEsol, HSE06 and DD-PBE0, much of the spin lies in the film, away from the guest.", "At charge 0 in cell 2, the program questions the state or energy in r²SCAN, r²SCAN+rVV10 and PBEsol (unconfirmed_state).", "At charge 0 in cell 2, the guest binds to or undoes a flaw of the cell's own (O with 3 bonds), which may hold some of the charge, and may be rarer in a real film.", "At charge 0 in cell 3, the guest binds to or undoes a flaw of the cell's own (N with 2 bonds), which may hold some of the charge, and may be rarer in a real film.", "At charge +1 in cell 3, the guest binds to or undoes a flaw of the cell's own (N with 2 bonds), which may hold some of the charge, and may be rarer in a real film.", "At charge +2 in cell 2, the guest binds to or undoes a flaw of the cell's own (O with 3 bonds, Si with 5 bonds), which may hold some of the charge, and may be rarer in a real film.", "At charge +2 in cell 2, the film ends 0.26 eV lower in r²SCAN once the guest is taken out again, and that gain isn't counted.", "At charge +2 in cell 3, the guest binds to or undoes a flaw of the cell's own (N with 2 bonds), which may hold some of the charge, and may be rarer in a real film."]}, "run_times": ["the guest's starting places, by geometry alone, 3 runs: 8 to 9 s each on 4 vCPUs (AMD EPYC).", "relaxations with a learned potential, and not DFT, 24 runs (111 atoms): 4 to 31 s each on one shared H100.", "relaxations at each charge, in r²SCAN at the searches' cutoff, in our DFT code, 3 runs (111 atoms): 84 to 90 s each on one H200.", "relaxations at each charge, in r²SCAN at the searches' cutoff, in our DFT code, 4 runs (111 atoms): 106 to 339 s each on 4 vCPUs (AMD EPYC 9755).", "single points in r²SCAN, then r²SCAN+rVV10, then PBEsol, with the search for lower states, in our DFT code, 15 runs (110 to 111 atoms): 54 to 517 s each on 8 vCPUs (AMD EPYC, Intel Xeon).", "single points in HSE06, then DD-PBE0, with the search for lower states, in our DFT code, 15 runs (110 to 111 atoms): 12 to 38 s each on one H200.", "relaxations of the film with the guest taken out, in r²SCAN at the searches' cutoff, in our DFT code, 3 runs (110 atoms): 282 to 377 s each on 4 vCPUs (Intel Xeon).", "single points in r²SCAN, with the search for lower states, in our DFT code, 2 runs (110 atoms): 85 to 226 s each on 8 vCPUs (AMD EPYC, Intel Xeon).", "the free atom in r²SCAN, in our DFT code (1 atoms): 21 s on 8 vCPUs (AMD EPYC).", "the free atom in r²SCAN+rVV10, in our DFT code (1 atoms): 31 s on 8 vCPUs (AMD EPYC).", "the free atom in PBEsol, in our DFT code (1 atoms): 10 s on 8 vCPUs (AMD EPYC).", "the free atom in HSE06, in our DFT code (1 atoms): 35 s on 8 vCPUs (AMD EPYC).", "the free atom in DD-PBE0, in our DFT code (1 atoms): 36 s on 8 vCPUs (AMD EPYC).", "the guest's own crystal, relaxed in r²SCAN, in our DFT code (1 atoms): 8 s on 8 vCPUs (AMD EPYC).", "the guest's own crystal, relaxed in r²SCAN+rVV10, in our DFT code (1 atoms): 10 s on 8 vCPUs (AMD EPYC).", "the guest's own crystal, relaxed in PBEsol, in our DFT code (1 atoms): 7 s on 8 vCPUs (AMD EPYC)."]}